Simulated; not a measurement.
{"material": "amorphous Al₆₁Si₃₉ oxynitride with 28% N", "family": "silicate glasses and oxynitrides", "design": {"base": "Si", "second": "Al", "second_percent": 61, "third": null, "third_percent": 0, "fourth": null, "fourth_percent": 0, "nitrogen": 28}, "nominal_atomic_percent": {"Al": 24.53, "N": 16.74, "O": 43.05, "Si": 15.68}, "method": "One cell of this glass, which learned potentials quenched from the melt and DFT then relaxed. One cell's values scatter about the glass's. Springs kept the hot anions from pairing. So fast a quench leaves more disorder than a real glass has, and the composition may really crystallise or unmix. VASP then calculated the cells in r²SCAN+rVV10 at one k-point, without spin. A cell counts as relaxed if no force is over 0.15 eV/Å. A learned potential proposes how the ions follow a strain or a field, and directions in which it slides are pinned. That can leave one cell's modulus a fifth too high. The moduli are Voigt's averages, an upper bound. Neighbours are counted within 1.32 times the cation's usual distance to its three nearest anions, and their means are over the cations. The mean bond length averages each kind of bond's median. The formation energy is from the elements' crystals and molecules, whose runs had their own cutoff and k-meshes, with no correction. The electrons' responses are plain r²SCAN's. The spectrum is of independent electrons on a finer mesh, with the empty bands raised by HSE06's shift. Tauc's line is fitted where α is 30,000 to 200,000 per cm, and no gap is given where it ends well below the cells' lowest transitions. The index is at 633 nm, from ε∞ in a finite field, with that spectrum's dispersion.", "check_against_measurements": {"summary": "Against measurements on dense films and bulk glasses of oxides and oxynitrides, this method's mean error, and its root-mean-square error in a change, were: density 1% low and 5% (45 cases); Young's modulus 18% low and 21% (29 cases); index 1% high and 3% (34 cases); dielectric constant κ 3% low and 37% (76 cases); Tauc gap 13% low and 23% (31 cases, and 1 with no value). Over amorphous materials of all sorts, they were 1% high and 2% for 50 bond lengths, and 1% high and 13% for 53 coordination numbers. No formation energy or thermal conductivity was compared.", "properties": {"density": {"bar": "met", "least_change_taken_as_resolved": "12%"}, "Young's modulus": {"bar": "missed, with an error in a change of 21% (23% among films), against a bar of 11% and 64% for predicting no change", "least_change_taken_as_resolved": "26%"}, "refractive index": {"bar": "missed, with an error in a change of 4.1% among films, against a bar of 3.5% and 19% for predicting no change", "least_change_taken_as_resolved": "7%"}, "dielectric constant κ": {"bar": "missed, with an error in a change of 37% (45% among films), against a bar of 15% and 90% for predicting no change", "least_change_taken_as_resolved": "45%"}, "Tauc gap": {"bar": "missed, with an error in a change of 23%, against a bar of 9% and 39% for predicting no change", "least_change_taken_as_resolved": "26%"}, "mean bond length": {"bar": "missed, with an error in a change of 2.7% among films, against a bar of 2% and 22% for predicting no change", "least_change_taken_as_resolved": "4%"}, "mean coordination number": {"bar": "missed, with an error in a change of 13% (15% among films), against a bar of 10% and 69% for predicting no change", "least_change_taken_as_resolved": "17%"}}}, "atoms_in_the_cell": {"Al": 25, "N": 17, "O": 44, "Si": 16}, "density_g_per_cm3": 2.962, "youngs_modulus_gpa": 151.33, "mean_coordination": 4.171, "mean_bond_length_angstrom": 1.773, "formation_energy_ev_per_atom": -2.515, "bulk_modulus_gpa": 105.252, "shear_modulus_gpa": 60.034, "failures": [], "structure_from_the_learned_potential": {"cubic_cell_side_angstrom": 10.526, "positions_angstrom": {"Al": [[7.32, 2.951, 8.388], [9.279, 1.304, 1.228], [3.483, 7.886, 4.122], [3.718, 2.085, 7.861], [8.729, 2.81, 3.152], [0.536, 3.855, 0.89], [5.632, 5.524, 2.743], [0.055, 0.533, 4.208], [6.543, 6.838, 7.19], [2.206, 3.798, 5.987], [9.449, 7.443, 7.13], [2.41, 5.692, 3.151], [0.808, 8.906, 9.008], [6.395, 0.552, 8.136], [6.528, 3.145, 0.689], [3.253, 3.352, 0.168], [3.393, 0.143, 9.76], [1.097, 1.359, 9.758], [8.886, 5.089, 9.368], [4.046, 9.302, 6.934], [9.066, 0.347, 7.615], [6.938, 9.067, 5.792], [4.226, 8.739, 1.644], [7.56, 7.034, 1.726], [5.744, 5.324, 10.059]], "N": [[3.615, 4.017, 7.255], [3.817, 9.401, 3.27], [5.647, 2.397, 7.603], [6.757, 9.752, 9.531], [6.361, 9.748, 4.244], [9.846, 6.644, 3.857], [0.423, 3.611, 6.45], [7.233, 4.251, 9.716], [10.322, 3.829, 2.769], [7.939, 7.476, 5.909], [0.484, 7.643, 6.142], [2.271, 4.242, 4.21], [1.149, 5.778, 1.708], [9.46, 9.031, 8.34], [8.389, 8.576, 2.612], [9.361, 5.738, 7.732], [2.896, 1.913, 9.591]], "O": [[7.987, 1.336, 8.691], [0.984, 7.382, 9.805], [7.412, 2.548, 4.221], [2.524, 4.65, 9.763], [1.662, 10.185, 9.914], [6.858, 0.155, 1.732], [0.15, 1.288, 8.262], [8.666, 4.87, 5.226], [5.606, 8.354, 6.841], [2.254, 1.888, 6.679], [5.815, 3.756, 2.586], [0.204, 2.048, 0.538], [10.163, 0.88, 5.978], [5.941, 1.634, 10.42], [7.296, 7.222, 8.729], [1.858, 7.252, 3.862], [4.363, 0.07, 8.239], [4.946, 1.451, 3.587], [8.841, 5.784, 1.574], [7.474, 10.368, 6.83], [8.526, 7.93, 0.212], [2.978, 7.697, 1.036], [6.125, 5.188, 6.879], [5.143, 3.6, 5.08], [1.337, 1.682, 3.851], [3.309, 7.903, 5.874], [4.121, 6.316, 3.307], [9.435, 1.158, 3.021], [0.284, 9.375, 4.094], [2.256, 6.158, 7.56], [5.969, 8.313, 1.877], [10.226, 4.398, 10.079], [7.062, 6.249, 3.548], [8.487, 3.255, 7.176], [4.874, 3.934, 0.291], [6.173, 6.022, 1.11], [4.5, 10.082, 0.475], [2.168, 3.272, 1.655], [2.272, 8.838, 7.819], [8.077, 2.613, 1.461], [4.231, 10.522, 5.709], [4.61, 6.044, 8.929], [0.389, 8.314, 1.559], [9.46, 10.263, 0.563]], "Si": [[6.947, 9.384, 2.737], [6.131, 0.088, 0.287], [4.778, 10.455, 4.193], [9.426, 4.439, 6.653], [1.43, 3.153, 3.24], [8.318, 6.352, 4.645], [1.991, 7.546, 6.817], [10.124, 5.597, 2.527], [9.422, 8.86, 1.339], [3.258, 5.254, 8.465], [1.427, 7.265, 0.818], [0.597, 1.973, 6.808], [5.864, 2.747, 3.907], [7.968, 8.598, 9.319], [5.268, 3.842, 6.68], [0.402, 7.825, 4.448]]}}, "structure_relaxed_by_dft": {"cubic_cell_side_angstrom": 10.502, "positions_angstrom": {"Al": [[7.31, 2.936, 8.367], [9.252, 1.3, 1.217], [3.477, 7.863, 4.113], [3.717, 2.072, 7.84], [8.706, 2.8, 3.148], [0.54, 3.857, 0.88], [5.618, 5.507, 2.733], [0.059, 0.533, 4.193], [6.505, 6.824, 7.189], [2.213, 3.774, 5.961], [9.423, 7.428, 7.111], [2.412, 5.67, 3.139], [0.799, 8.896, 8.996], [6.376, 0.551, 8.139], [6.519, 3.143, 0.674], [3.253, 3.353, 0.168], [3.38, 0.151, 9.746], [1.093, 1.369, 9.736], [8.868, 5.077, 9.329], [4.032, 9.293, 6.933], [9.042, 0.35, 7.603], [6.909, 9.057, 5.788], [4.213, 8.716, 1.636], [7.537, 7.023, 1.723], [5.746, 5.329, 10.024]], "N": [[3.607, 4.008, 7.241], [3.784, 9.384, 3.257], [5.642, 2.389, 7.582], [6.733, 9.712, 9.518], [6.326, 9.727, 4.241], [9.817, 6.628, 3.86], [0.427, 3.602, 6.411], [7.224, 4.24, 9.683], [10.303, 3.808, 2.772], [7.908, 7.466, 5.903], [0.482, 7.651, 6.13], [2.291, 4.218, 4.192], [1.138, 5.75, 1.704], [9.434, 9.004, 8.325], [8.369, 8.553, 2.615], [9.341, 5.725, 7.7], [2.886, 1.919, 9.563]], "O": [[7.977, 1.328, 8.696], [0.978, 7.362, 9.774], [7.386, 2.52, 4.216], [2.522, 4.659, 9.752], [1.651, 10.169, 9.902], [6.849, 0.165, 1.735], [0.145, 1.288, 8.24], [8.633, 4.848, 5.203], [5.586, 8.344, 6.845], [2.255, 1.884, 6.66], [5.81, 3.744, 2.567], [0.197, 2.054, 0.537], [10.137, 0.869, 5.957], [5.926, 1.629, 10.385], [7.276, 7.186, 8.724], [1.854, 7.221, 3.859], [4.36, 0.088, 8.23], [4.916, 1.445, 3.558], [8.801, 5.753, 1.601], [7.453, 10.351, 6.824], [8.519, 7.895, 0.22], [2.979, 7.657, 1.03], [6.118, 5.178, 6.832], [5.116, 3.58, 5.061], [1.352, 1.66, 3.837], [3.306, 7.892, 5.861], [4.119, 6.303, 3.297], [9.411, 1.149, 3.009], [0.281, 9.355, 4.073], [2.253, 6.154, 7.541], [5.953, 8.304, 1.87], [10.213, 4.397, 10.038], [7.031, 6.239, 3.547], [8.484, 3.23, 7.163], [4.874, 3.934, 0.273], [6.159, 6.013, 1.104], [4.485, 10.064, 0.479], [2.172, 3.256, 1.647], [2.271, 8.832, 7.806], [8.057, 2.61, 1.453], [4.207, 0.008, 5.704], [4.612, 6.043, 8.886], [0.399, 8.29, 1.558], [9.442, 10.235, 0.554]], "Si": [[6.933, 9.368, 2.742], [6.112, 0.084, 0.295], [4.74, 10.431, 4.181], [9.409, 4.424, 6.627], [1.441, 3.135, 3.231], [8.285, 6.341, 4.642], [1.989, 7.54, 6.798], [10.096, 5.57, 2.54], [9.406, 8.84, 1.349], [3.25, 5.246, 8.443], [1.424, 7.231, 0.813], [0.595, 1.969, 6.785], [5.841, 2.733, 3.886], [7.952, 8.569, 9.307], [5.258, 3.828, 6.66], [0.401, 7.807, 4.436]]}}, "run_times": ["melt and quench on the learned potential PET-MAD-S 1.6 (with VASP's single points, to correct its pressure), 6 runs (102 atoms): 7,107 to 10,899 s each on 4 vCPUs (AMD EPYC).", "r²SCAN+rVV10 relaxation in VASP, 6 runs (102 atoms): 229 to 394 s each on 16 vCPUs (AMD EPYC).", "r²SCAN response to a field in VASP, 4 runs (102 atoms): 400 to 1,722 s each on 16 vCPUs (AMD EPYC, Intel Xeon).", "r²SCAN+rVV10 force constants in VASP, 4 runs (102 atoms): 457 to 597 s each on 16 vCPUs (AMD EPYC, Intel Xeon).", "r²SCAN+rVV10 elastic constants in VASP, 5 runs (102 atoms): 563 to 1,235 s each on 16 vCPUs (AMD EPYC, Intel Xeon).", "HSE06 levels in VASP, 4 runs (102 atoms): 86 to 411 s each on 16 vCPUs (AMD EPYC, Intel Xeon).", "r²SCAN optical spectrum in VASP, 4 runs (102 atoms): 428 to 700 s each on 16 vCPUs (AMD EPYC, Intel Xeon).", "r²SCAN+rVV10 elastic constants in VASP, with no result: 610 s on 16 vCPUs (Intel Xeon)."]}